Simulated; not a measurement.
{"formula": "PrDyO2(OH)2", "space_group": "Pm", "property": "band gap", "method": {"name": "HSE06, without phonons or spin–orbit coupling", "program": "our DFT code", "known_error": "In our tests on crystals other than halides to which it gave 4 to 6 eV, HSE06 missed 14 measured band gaps by 0.4 eV on average, nearly always too narrow, and 28 edges of absorption by as much, either way."}, "notes": ["Real 4f levels can lie within the gap, and absorb light below it.", "Coordinates of k are in the reciprocal axes of the conventional cell.", "The remaining notes are on the crystal's structure and ground state.", "Pr and Dy are calculated as trivalent, with their 4f electrons held in the core, so those moments and levels are left out. Their PAW files are pslibrary's, regenerated with an added f projector that was set by agreement with VASP.", "Pr's filled 4f level can really lie above the anions' bands, and narrow the gap greatly. Pr₂O₃'s measured optical gap is 3.9 eV (quoted by Boust et al., arXiv:2110.00400), while in our test HSE06 gave 5.3 with Pr's 4f shell frozen."], "structure": {"cell": {"a": 4.371, "b": 3.75, "c": 6.166, "beta": 108.65}, "sites": [["Pr", "1a", 0, 0, 0], ["Dy", "1b", 0.3326, 0.5, 0.6172], ["O", "1a", 0.4218, 0, 0.8391], ["O", "1a", 0.4282, 0, 0.3817], ["O", "1b", 0.8937, 0.5, 0.7474], ["O", "1b", 0.9227, 0.5, 0.2609], ["H", "1a", 0.6591, 0, 0.4168], ["H", "1b", 0.7064, 0.5, 0.2688]], "relaxed_in": "r²SCAN", "starting_structure": "a calculated one from the Open Quantum Materials Database"}, "values": {"band_gap_eV": 5.37, "gap_type": "indirect", "valence_top_at": "zone-boundary point k = (0, 0, 0.5)", "conduction_bottom_at": "Γ", "least_direct_gap_eV": 5.47, "least_direct_gap_at": "Γ"}, "ground_state": {"method": "r²SCAN", "program": "our DFT code", "energy_above_hull_meV_per_atom": 13, "band_gap_eV": 4.37, "magnetic_order_without_4f_moments": "none"}, "run_times": {"this_property": ["Our DFT code, HSE06 single point with band energies (8 atoms, 75 k-points, bands at 5 k-points): 32 s on 16 vCPUs (AMD EPYC)."]}}